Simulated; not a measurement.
{"formula": "CaTiO3", "space_group": "Pnma", "property": "barrier to an ion's migration", "of": {"ion": "O", "charge": -2, "mechanism": "vacancy", "path": "the easiest"}, "method": {"name": "r²SCAN in a supercell, on paths from nudged elastic bands in the learned potential PET-MAD", "program": "The DFT code, with UPET 0.3.1 and ASE 3.30 for the paths", "known_error": "For doubly charged ions in crystals without moments we have compared only four barriers with measurements, which plain r²SCAN missed by 0.1 to 0.3 eV, three of them too low."}, "notes": ["The barrier is the least energy, above the lowest form of one isolated vacancy, at which the hops that were found join into an endless path. The energy to make the vacancy, its binding to other defects, and zero-point motion are left out.", "The supercell has 80 atoms and repeats every 10.7 Å, with the crystal's lattice held. The vacancy is made by removing O²⁻, against a uniform background charge, so no polaron goes with it.", "The potential's own values come from structures that the learned potential PET-MAD relaxed and DFT didn't. The potential was trained on r²SCAN, and has no notion of charge.", "An element's sites are numbered in the order in which the structure lists them.", "Fixed settings of the search for hops, unless a run says otherwise: BFGS relaxes the defect's forms to 0.015 eV/Å or for 150 steps, whichever comes first. A band starts with 5 to 9 images between its ends, and has springs of 1 eV/Å² and the improved tangent. FIRE moves it to 0.3 eV/Å or for 25 steps, and then, with its top image climbing and looser limits for the others, to 0.04 eV/Å or for 80 steps. A band that passes a resting place is split there. A top image that hasn't settled is then moved on its own, by BFGS. A hop is given up if its ends relax to other places, if over 0.12 eV/Å is left on its top image, or if an atom jumps over 2.2 Å between images. In a larger cell BFGS relaxes each form and saddle to 0.01 eV/Å or for 110 steps, with a saddle kept from moving along its band. Any band still running 120 minutes into the search is stopped, and so is any relaxation at 180 minutes.", "Fixed settings of DFT's correction of a hop: it takes up to 10 quasi-Newton steps, which start from the potential's force constants and move no atom over 0.2 Å. They end once the next is predicted to change the energy by under 0.02 eV, or 0.06 after the last that is allowed, and that change is added. A saddle whose first forces reach 0.15 eV/Å (rms) is also tested by a step off it.", "The remaining notes are on the crystal's structure and ground state.", "The gap in r²SCAN is typically 20 to 30% too narrow, by our tests."], "caution": "Some of these results are doubtful; see the notes after them.", "structure": {"cell": {"a": 5.451, "b": 7.624, "c": 5.362}, "sites": [["Ca", "4c", 0.0419, 0.25, 0.4912], ["Ti", "4a", 0, 0, 0], ["O", "4c", 0.481, 0.25, 0.5768], ["O", "8d", 0.21, 0.5403, 0.7094]], "relaxed_in": "r²SCAN", "starting_structure": "a measured one from the Crystallography Open Database"}, "values": {"barrier_eV": 0.4, "path_crosses_the_crystal": "along a", "hops_calculated_in_DFT": [{"between": "O2 and O2", "length_Å": 2.76, "direction": "in the ac plane", "saddle_above_the_lowest_form_eV": 0.4}, {"between": "O2 and O2", "length_Å": 2.78, "saddle_above_the_lowest_form_eV": 0.42}, {"between": "O2 and O1", "length_Å": 2.75, "direction": "along ⟨221⟩", "saddle_above_the_lowest_form_eV": 0.42}, {"between": "O2 and O1", "length_Å": 2.74, "saddle_above_the_lowest_form_eV": 0.44}], "energy_above_the_lowest_form_eV": {"O2": 0.0, "O1": 0.01}, "neighbours_of_the_moving_ion": {"at_the_limiting_saddle": "1 Ti at 1.78 Å and 2 Ca at 2.22 to 2.33 Å", "nearest_other_atom_there": "O at 2.62 Å", "nearest_Ti_there_had_they_not_moved": "1.62 Å", "nearest_Ti_when_it_is_on_its_lattice_site": "2 at 1.96 Å"}, "by_the_learned_potential_alone": {"barrier_without_size_correction_eV": 0.52, "energies_along_the_limiting_hop_without_size_correction_eV": [0.0, 0.1, 0.32, 0.52, 0.38, 0.12, 0.0], "limiting_hop_bows_by_Å": 0.2}}, "ground_state": {"method": "r²SCAN", "program": "dft", "energy_above_hull_meV_per_atom": 0, "magnetic_order": "none"}, "notes_on_the_results": {"notes": ["As the potential relaxes it in this supercell, without DFT, the vacancy is lowest at O2. It is 0.01 eV higher at O1.", "The barrier isn't corrected for the strain between the defect and its periodic copies, which is often worth 0.1 eV. The potential's correction, from a cell of 320 atoms (15.3 Å), wasn't applied, since its energies, on structures that it relaxed and DFT didn't, shift there against each other by up to 0.14 eV, which for an anion's vacancy may come from a change of its charge in the potential, and not from strain. By a sum over point charges, the charge's interaction with its copies makes the barrier too high by about 0.5 eV divided by the static permittivity, which wasn't calculated.", "On the potential's vacancy and saddle, r²SCAN found forces of 0.09 eV/Å (rms). Relaxing them in r²SCAN moved atoms by up to 0.03 Å. That took 1 step for the vacancy and 1 step for the saddle.", "By the potential alone, on structures that it relaxed and with its size corrections, joining hops into one network in the bc plane takes no more than its own easiest path.", "Joining hops into one network in all three directions takes 0.42 eV, by a calculation that rests partly on structures which only the potential relaxed.", "In the supercell the potential has 0.56 eV for the saddle that limits its own easiest path, and on the same structures, with no atom moved, a second potential, PET-OMat, has 0.52 eV.", "The search follows a limited number of forms and hops, and can miss a lower path. Of 13 candidate hops, 8 were followed to a saddle."]}, "run_times": {"this_property": ["The learned potential PET-MAD, relaxations and nudged elastic bands for a vacancy's hops (79 atoms, at least 8 paths, minima and saddles relaxed again with 319 atoms): 37 min on 16 vCPUs (AMD EPYC).", "The learned potential PET-MAD, finite-difference Hessian to precondition DFT's steps, 6 runs (79 atoms): 80 s to 1.8 min each on 4 vCPUs (AMD EPYC), summing to 9.5 min.", "r²SCAN single point, 12 runs (79 atoms, 1 k-point, charged cell): 49 to 86 s each on 4 vCPUs (Intel Xeon), summing to 13 min.", "Together these used 11 vCPU-hours."]}}